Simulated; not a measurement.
{"material": "amorphous Hf₅₈Mg₄₂ oxide", "family": "amorphous high-κ oxides", "design": {"base": "Hf", "second": "Mg", "second_percent": 42, "third": null, "third_percent": 0, "fourth": null, "fourth_percent": 0, "nitrogen": 0}, "nominal_atomic_percent": {"Hf": 22.48, "Mg": 16.28, "O": 61.24}, "method": "The learned potential PET-MAD-S 1.6 cooled 6 melts of about 98 atoms (starting temperature 4100 to 4400 K) at 90 to 280 K/ps, with its pressure corrected to DFT's, to 45% of their starting temperature, and then to 300 K in a few ps. r²SCAN+rVV10 then relaxed each glass's atoms and volume at 0 K. Springs kept the hot anions from pairing. So fast a quench leaves more disorder than a real glass has, and the composition may really crystallise or unmix. VASP then calculated the cells in r²SCAN+rVV10 at one k-point, without spin. A cell counts as relaxed if no force is over 0.15 eV/Å. A learned potential proposes how the ions follow a strain or a field, and directions in which it slides are pinned. That can leave one cell's modulus a fifth too high. The moduli are Voigt's averages, an upper bound. Neighbours are counted within 1.32 times the cation's usual distance to its three nearest anions, and their means are over the cations. The mean bond length averages each kind of bond's median. The formation energy is from the elements' crystals and molecules, whose runs had their own cutoff and k-meshes, with no correction. The electrons' responses are plain r²SCAN's. The spectrum is of independent electrons on a finer mesh, with the empty bands raised by HSE06's shift. Tauc's line is fitted where α is 30,000 to 200,000 per cm, and no gap is given where it ends well below the cells' lowest transitions. The index is at 633 nm, from ε∞ in a finite field, with that spectrum's dispersion.", "check_against_measurements": {"summary": "Against measurements on dense films and bulk glasses of oxides and oxynitrides, this method's mean error, and its root-mean-square error in a change, were: density 1% low and 5% (45 cases); Young's modulus 18% low and 21% (29 cases); index 1% high and 3% (34 cases); dielectric constant κ 3% low and 37% (76 cases); Tauc gap 13% low and 23% (31 cases, and 1 with no value). Over amorphous materials of all sorts, they were 1% high and 2% for 50 bond lengths, and 1% high and 13% for 53 coordination numbers. No formation energy or thermal conductivity was compared.", "properties": {"density": {"bar": "met", "least_change_taken_as_resolved": "12%"}, "Young's modulus": {"bar": "missed, with an error in a change of 21% (23% among films), against a bar of 11% and 64% for predicting no change", "least_change_taken_as_resolved": "26%"}, "refractive index": {"bar": "missed, with an error in a change of 4.1% among films, against a bar of 3.5% and 19% for predicting no change", "least_change_taken_as_resolved": "7%"}, "dielectric constant κ": {"bar": "missed, with an error in a change of 37% (45% among films), against a bar of 15% and 90% for predicting no change", "least_change_taken_as_resolved": "57%"}, "Tauc gap": {"bar": "missed, with an error in a change of 23%, against a bar of 9% and 39% for predicting no change", "least_change_taken_as_resolved": "26%"}, "mean bond length": {"bar": "missed, with an error in a change of 2.7% among films, against a bar of 2% and 22% for predicting no change", "least_change_taken_as_resolved": "4%"}, "mean coordination number": {"bar": "missed, with an error in a change of 13% (15% among films), against a bar of 10% and 69% for predicting no change", "least_change_taken_as_resolved": "17%"}}}, "density_g_per_cm3": {"mean": 7.498, "standard_error": 0.084, "cells": 6}, "youngs_modulus_gpa": {"mean": 144.216, "standard_error": 6.305, "cells": 6}, "refractive_index": {"mean": 1.945, "standard_error": 0.006, "cells": 4}, "static_dielectric_constant": {"mean": 15.893, "standard_error": 0.347, "cells": 4}, "tauc_gap_ev": {"mean": 5.715, "standard_error": 0.036, "cells": 4}, "mean_coordination": {"mean": 5.725, "standard_error": 0.066, "cells": 6}, "mean_bond_length_angstrom": {"mean": 2.074, "standard_error": 0.004, "cells": 6}, "formation_energy_ev_per_atom": {"mean": -3.47, "standard_error": 0.004, "cells": 6}, "reuss_lower_bound_on_youngs_modulus_gpa": 133.287, "neighbours": {"Hf": {"O": {"number": 6.188, "median_distance_angstrom": 2.096}}, "Mg": {"O": {"number": 5.083, "median_distance_angstrom": 2.035}}, "O": {"Hf": {"number": 2.273, "median_distance_angstrom": 2.096}, "Mg": {"number": 1.348, "median_distance_angstrom": 2.035}}}, "spectrum": {"note": "Near and below the gap it includes the defect states that so fast a quench leaves.", "photon_energy_ev": [4.7, 5.2, 5.7, 6.2, 6.7, 7.2, 7.7, 8.2, 8.7], "epsilon_2": [0.0, 0.003, 0.053, 0.302, 1.136, 2.475, 3.933, 4.705, 4.888]}, "notes_on_the_results": {"remarks": ["1 of the 6 melts showed Bragg peaks at first, and ended amorphous only when cooled again, faster.", "HSE06's highest filled and lowest empty levels at Γ, which may be a defect's, lie 5.18, 5.30, 5.26, 5.19 eV apart in the cells. It puts the six levels on each side of the gap 1.11 eV further apart, on average, than r²SCAN does.", "Tauc's line is fitted to the cells' mean r²SCAN spectrum of independent electrons, raised by that much, where α is 30,000 to 200,000 cm⁻¹. α first reaches 10,000 cm⁻¹ at 5.80 eV and 100,000 cm⁻¹ at 6.55 eV.", "The cells' own indices are 1.932, 1.945, 1.963, 1.941, and those cells' mean density is 7.387 g/cm³."]}, "run_times": ["melt and quench on the learned potential PET-MAD-S 1.6 (with VASP's single points, to correct its pressure), 6 runs (98 to 101 atoms): 3,012 to 11,733 s each on 4 vCPUs (AMD EPYC, Intel Xeon).", "r²SCAN+rVV10 relaxation in VASP, 6 runs (98 to 101 atoms): 212 to 571 s each on 16 vCPUs (AMD EPYC, Intel Xeon).", "r²SCAN response to a field in VASP, 4 runs (98 atoms): 671 to 1,345 s each on 16 vCPUs (AMD EPYC, Intel Xeon).", "r²SCAN+rVV10 force constants in VASP, 4 runs (98 atoms): 523 to 950 s each on 16 vCPUs (AMD EPYC, Intel Xeon).", "r²SCAN+rVV10 elastic constants in VASP, 6 runs (98 to 101 atoms): 807 to 1,344 s each on 16 vCPUs (AMD EPYC, Intel Xeon).", "HSE06 levels in VASP, 4 runs (98 atoms): 149 to 207 s each on 16 vCPUs (AMD EPYC, Intel Xeon).", "r²SCAN optical spectrum in VASP, 4 runs (98 atoms): 466 to 904 s each on 16 vCPUs (AMD EPYC, Intel Xeon)."]}